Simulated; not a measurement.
{"material": "amorphous Al₃O₃N", "defect": "Ni in place of Al", "method": "These results are calculated by density functional theory, in the hybrid HSE06 unless a key names another functional. The film is modelled by 6 periodic cells, with no surface, which were chosen from 12 for a low energy and a wide gap. First the learned potential PET-MAD-S 1.6 quenched them from the melt at about 60 K/ps, with springs to keep hot anions from pairing. r²SCAN then aged each by keeping whichever of over 100 local disturbances lowered it, and r²SCAN+rVV10 relaxed it to zero stress. Plain r²SCAN then relaxed its atoms once more. Each site is a random Al atom of a cell. The film only relaxes about the defect, and isn't melted or annealed with it, so an impurity that was there during growth may be bonded otherwise. Our plane-wave PAW DFT code relaxed each charge at fixed volume and spin, first in r²SCAN (500 eV) from distorted starts and from the neighbouring charges' structures, and then in HSE06 (450 eV) from the best of those, at the k-point (¼, ¼, ¼), with Γ too for the band edges. Spin–orbit coupling and zero-point motion are left out. Charged cells have Kumagai and Oba's correction, and vertical levels that of Gake et al., both in our own code, with the film's dielectric constants from perturbation theory in r²SCAN, at Γ in one to three of its cells.", "known_error": "In our tests, mostly on vacancies, H and main-group guests in oxides and nitrides, a site's thermodynamic level in HSE06 moved by 0.05 eV in VASP at the same structures (root mean square), by 0.2 in a cell four times as large, and by 0.2 with 60% more starts, which moved a mean of six sites by 0.1. Most hardly moved, and a few by 1 eV or more. Those starts moved HSE06's vertical levels by 0.4 eV, and formation energies in both HSE06 and r²SCAN by 0.2, apart from two sites in Si₃N₄. Where we compared them, HSE06's gaps of such cells lay from about 1.5 eV under measured ones (SiO₂ and AlN) to about 1 over (Nb₂O₅), so whether a level near an edge is in a real film's gap isn't settled.", "check_against_measurements": "We found no measured level of an identified defect in an amorphous nitride. In HSE06, eleven vertical levels in amorphous oxides were 0.9 eV from measured absorption, photoemission and detrapping energies (root mean square), which misses our bar of 0.6, though an absorption also has the attraction that these leave out. The error in a change was 1.2 eV, against 2.1 for predicting none. HSE06's thermodynamic levels in two silicate glasses failed against redox potentials in melts: under 80% of pairs were in order, and changes were worse than predicting none. A melt compensates each charge and these cells don't, and the errors follow the defect's charge, by about 1 eV for each unit.", "definitions": "A level is the Fermi level at which two relaxed charges are equal in energy, whatever barrier lies between them. A vertical level keeps the atoms of its first charge, and has no attraction between electron and hole. Each method's edges are its own highest filled and lowest empty levels of the same cell with nothing added. They can be tail states, and they and the film's own traps can lie on the miscoordinated atoms that a fast quench leaves. U is the level at which a charge gains an electron less that at which it loses one. It is given only at sites where every carrier is on or beside the defect, and the spin on the Ni changes in both steps with no bond between anions made or broken, so its mean needn't be the difference of the mean levels. A carrier counts as spread if under about half of it lies in a sphere of 15 atoms' volume. So small a cell can't hold a shallow, hydrogen-like state. A state with no unpaired electron is spin-restricted. Each method has its own state of each charge, which is the lowest that it found, except that one with a spread carrier has to be 0.7 eV lower to count, and one with a carrier trapped elsewhere 0.5 eV. Charges that weren't tried can be lower, as the film itself can trap further carriers. A bond is any contact within 0.45 Å of the covalent radii's sum that no third atom bridges at over 80°. Formation energies have the Fermi level at the method's own valence edge, and exchange atoms with fcc Ni and fcc Al. They leave out what the glass itself gained, where undoing the defect shows a gain. If the Ni held all the change, its formal valence would be the charge plus 3.", "charges_tried": ["+1", "0", "−1", "−2"], "sites": 6, "levels": [{"charges": "+1/0", "above_valence_edge_in_hse06_ev": {"mean": 0.8, "standard_deviation": 0.51, "sites": 6}, "below_conduction_edge_in_hse06_ev": {"mean": 3.77, "standard_deviation": 0.45, "sites": 6}, "above_valence_edge_by_site_in_hse06_ev": [1.18, 1.55, 0.97, 0.17, 0.46, 0.5], "above_valence_edge_where_all_carriers_are_on_or_beside_the_defect_in_hse06_ev": {"mean": 0.32, "standard_deviation": 0.2, "sites": 2}, "above_valence_edge_in_r2scan_ev": {"mean": 0.27, "standard_deviation": 0.39, "sites": 6}, "notes_on_hse06": ["At 3 of the 6 sites a carrier lies mainly on the film's atoms beyond the defect's first neighbours at charge +1, in a trap that the film has anyway or that the defect made.", "At 1 of the 6 sites a carrier lies mainly on the film's atoms beyond the defect's first neighbours at charge 0, in a trap that the film has anyway or that the defect made.", "At 1 of the 6 sites the spin changes on the atoms beside the Ni, and hardly on the Ni itself."]}, {"charges": "0/−1", "above_valence_edge_in_hse06_ev": {"mean": 1.61, "standard_deviation": 0.59, "sites": 6}, "below_conduction_edge_in_hse06_ev": {"mean": 2.96, "standard_deviation": 0.3, "sites": 6}, "above_valence_edge_by_site_in_hse06_ev": [1.8, 1.73, 2.17, 2.01, 1.43, 0.52], "above_valence_edge_where_all_carriers_are_on_or_beside_the_defect_in_hse06_ev": {"mean": 1.57, "standard_deviation": 0.65, "sites": 5}, "above_valence_edge_in_r2scan_ev": {"mean": 1.34, "standard_deviation": 0.56, "sites": 6}, "notes_on_hse06": ["At 1 of the 6 sites a carrier lies mainly on the film's atoms beyond the defect's first neighbours at charge 0, in a trap that the film has anyway or that the defect made."]}, {"charges": "−1/−2", "above_valence_edge_in_hse06_ev": {"mean": 4.49, "standard_deviation": 0.78, "sites": 6}, "below_conduction_edge_in_hse06_ev": {"mean": 0.08, "standard_deviation": 0.62, "sites": 6}, "above_valence_edge_by_site_in_hse06_ev": [5.08, 4.93, 4.05, 5.1, 4.7, 3.1], "above_valence_edge_in_r2scan_ev": {"mean": 3.73, "standard_deviation": 0.74, "sites": 6}, "notes_on_hse06": ["At 4 of the 6 sites it lies above the conduction edge, so charge −2 is at best metastable."]}], "vertical_levels": [{"from_charge": "+1", "to_charge": "0", "above_valence_edge_in_hse06_ev": {"mean": 1.49, "standard_deviation": 0.6, "sites": 2}, "below_conduction_edge_in_hse06_ev": {"mean": 3.08, "standard_deviation": 0.66, "sites": 2}, "above_valence_edge_by_site_in_hse06_ev": [null, null, null, 1.06, 1.91, null], "notes_on_hse06": ["At 4 of the 6 sites there is no value, as a carrier lay away from the defect, the orbital nearest the gap wasn't the defect's, the changed state wasn't found on it, or a calculation failed. The mean leaves such sites out."]}, {"from_charge": "0", "to_charge": "−1", "above_valence_edge_in_hse06_ev": {"mean": 2.61, "standard_deviation": 0.6, "sites": 5}, "below_conduction_edge_in_hse06_ev": {"mean": 1.94, "standard_deviation": 0.32, "sites": 5}, "above_valence_edge_by_site_in_hse06_ev": [null, 3.08, 2.74, 2.99, 2.66, 1.59], "notes_on_hse06": ["At 1 of the 6 sites there is no value, as a carrier lay away from the defect, the orbital nearest the gap wasn't the defect's, the changed state wasn't found on it, or a calculation failed. The mean leaves such sites out."]}, {"from_charge": "−1", "to_charge": "0", "above_valence_edge_in_hse06_ev": {"mean": 0.71, "standard_deviation": 0.28, "sites": 5}, "below_conduction_edge_in_hse06_ev": {"mean": 3.99, "standard_deviation": 0.25, "sites": 5}, "above_valence_edge_by_site_in_hse06_ev": [0.55, 0.61, 0.93, 1.05, 0.39, null], "notes_on_hse06": ["At 1 of the 6 sites there is no value, as a carrier lay away from the defect, the orbital nearest the gap wasn't the defect's, the changed state wasn't found on it, or a calculation failed. The mean leaves such sites out."]}, {"from_charge": "−1", "to_charge": "−2", "above_valence_edge_in_hse06_ev": {"mean": 5.02, "standard_deviation": 0.09, "sites": 2}, "below_conduction_edge_in_hse06_ev": {"mean": -0.59, "standard_deviation": 0.57, "sites": 2}, "above_valence_edge_by_site_in_hse06_ev": [null, null, 5.09, null, null, 4.96], "notes_on_hse06": ["At 4 of the 6 sites there is no value, as a carrier lay away from the defect, the orbital nearest the gap wasn't the defect's, the changed state wasn't found on it, or a calculation failed. The mean leaves such sites out.", "At 2 of the 6 sites it lies within the conduction band."]}, {"from_charge": "−2", "to_charge": "−1", "above_valence_edge_in_hse06_ev": {"mean": 2.97, "standard_deviation": 0.77, "sites": 6}, "below_conduction_edge_in_hse06_ev": {"mean": 1.6, "standard_deviation": 0.54, "sites": 6}, "above_valence_edge_by_site_in_hse06_ev": [3.54, 3.06, 3.07, 3.41, 3.31, 1.44]}], "u_by_charge_in_hse06_ev": {"0": {"mean": 1.84, "sites": 1}, "−1": {"mean": 2.8, "standard_deviation": 0.58, "sites": 5}}, "states_in_hse06": [{"charge": "+1", "sites_by_where_its_carriers_lie": {"on or beside the defect": 3, "some trapped elsewhere in the film": 3}, "sites_where_it_is_the_lowest_of_the_charges_tried_somewhere_in_the_gap": 6, "sites_by_unpaired_electrons": {"2": 5, "4": 1}, "sites_by_element_with_most_spin": {"Ni": 6}, "the_guests_spin_and_bonds_are_of": "the 3 of these sites with no carrier elsewhere", "spin_on_the_added_Ni_where_the_state_has_unpaired_electrons": {"mean": 1.48, "standard_deviation": 0.36, "sites": 3}, "bonds_of_the_added_Ni": {"O": {"mean_number": 3.7, "mean_length_angstrom": 1.95}, "N": {"mean_number": 1.0, "mean_length_angstrom": 1.88}}, "formation_energy_in_r2scan_ev": {"mean": 5.31, "standard_deviation": 0.74, "sites": 6}}, {"charge": "0", "sites_by_where_its_carriers_lie": {"on or beside the defect": 5, "some trapped elsewhere in the film": 1}, "sites_where_it_is_the_lowest_of_the_charges_tried_somewhere_in_the_gap": 6, "sites_by_unpaired_electrons": {"1": 4, "3": 2}, "sites_by_element_with_most_spin": {"Ni": 6}, "the_guests_spin_and_bonds_are_of": "the 5 of these sites with no carrier elsewhere", "spin_on_the_added_Ni_where_the_state_has_unpaired_electrons": {"mean": 1.42, "standard_deviation": 0.58, "sites": 5}, "bonds_of_the_added_Ni": {"O": {"mean_number": 3.2, "mean_length_angstrom": 1.88}, "N": {"mean_number": 1.2, "mean_length_angstrom": 1.93}}, "formation_energy_in_r2scan_ev": {"mean": 5.57, "standard_deviation": 0.43, "sites": 6}}, {"charge": "−1", "sites_by_where_its_carriers_lie": {"on or beside the defect": 6}, "sites_where_it_is_the_lowest_of_the_charges_tried_somewhere_in_the_gap": 6, "sites_by_unpaired_electrons": {"2": 6}, "sites_by_element_with_most_spin": {"Ni": 6}, "spin_on_the_added_Ni_where_the_state_has_unpaired_electrons": {"mean": 1.72, "standard_deviation": 0.02, "sites": 6}, "bonds_of_the_added_Ni": {"O": {"mean_number": 3.5, "mean_length_angstrom": 2.01}, "N": {"mean_number": 1.2, "mean_length_angstrom": 2.06}}, "formation_energy_in_r2scan_ev": {"mean": 6.92, "standard_deviation": 0.43, "sites": 6}}, {"charge": "−2", "sites_by_where_its_carriers_lie": {"on or beside the defect": 6}, "sites_where_it_is_the_lowest_of_the_charges_tried_somewhere_in_the_gap": 2, "sites_by_unpaired_electrons": {"1": 6}, "sites_by_element_with_most_spin": {"Ni": 6}, "spin_on_the_added_Ni_where_the_state_has_unpaired_electrons": {"mean": 0.96, "standard_deviation": 0.03, "sites": 6}, "bonds_of_the_added_Ni": {"O": {"mean_number": 2.5, "mean_length_angstrom": 2.03}, "N": {"mean_number": 1.0, "mean_length_angstrom": 1.99}}, "formation_energy_in_r2scan_ev": {"mean": 10.64, "standard_deviation": 1.1, "sites": 6}}], "film": {"cells": 6, "atoms_in_a_cell": {"Al": 48, "N": 16, "O": 48}, "atoms_of_all_its_cells_by_number_of_bonds_in_r2scan": {"Al": {"4": 186, "5": 93, "6": 9}, "N": {"3": 4, "4": 92}, "O": {"2": 8, "3": 255, "4": 25}}, "density_in_r2scan_rvv10_g_per_cm3": 3.16, "static_dielectric_constant_in_r2scan": 9.03, "electronic_dielectric_constant_in_r2scan": 3.19, "gap_in_hse06_ev": 4.57, "gap_in_r2scan_ev": 3.68, "cells_found_to_trap_one_hole_stably_with_nothing_added_in_hse06": "6 of 6", "level_of_that_hole_above_valence_edge_in_hse06_ev": {"mean": 0.97, "standard_deviation": 0.38, "sites": 6}, "cells_found_to_trap_one_electron_stably_with_nothing_added_in_hse06": "0 of 6"}, "run_times": ["a batch of r²SCAN relaxations in our DFT code, 103 runs (112 atoms): 11 to 773 s each on 16 vCPUs (AMD EPYC).", "a batch of r²SCAN single points in our DFT code, 6 runs (112 atoms): 9 to 14 s each on 16 vCPUs (AMD EPYC).", "a batch of HSE06 relaxations in our DFT code, 39 runs (112 atoms): 36 to 1,318 s each on 16 vCPUs (AMD EPYC, Intel Xeon).", "a batch of HSE06 single points in our DFT code, 12 runs (112 atoms): 21 to 933 s each on 16 vCPUs (AMD EPYC)."]}